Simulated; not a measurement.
{"formula": "Ba3CrO6", "space_group": "Cmc2_1", "property": "spin–orbit splittings at the band edges", "method": {"name": "r²SCAN with spin–orbit coupling", "program": "dft", "known_error": "In our tests on 11 semiconductors with no atom heavier than tellurium, r²SCAN's split-off energies were typically 5% under the measured ones (in Carrier and Wei, arXiv:cond-mat/0403409), while its gaps are usually too narrow, and its spin splittings have had only one test against measurement (Sakano et al., arXiv:1205.3005)."}, "notes": ["The bands, and so the gap, were made self-consistent with spin–orbit coupling, with no atom moved.", "Coordinates of k are in the reciprocal axes of the conventional cell."], "structure": {"cell": {"a": 10.083, "b": 12.743, "c": 6.285}, "sites": [["Ba", "4a", 0, 0.0964, 0], ["Ba", "8b", 0.206, 0.4017, 0.0157], ["Cr", "4a", 0, 0.3142, 0.5646], ["O", "4a", 0, 0.3038, 0.3037], ["O", "4a", 0, 0.4385, 0.6426], ["O", "8b", 0.1315, 0.2579, 0.6694], ["O", "8b", 0.1624, 0.0046, 0.2599]], "relaxed_in": "r²SCAN", "starting_structure": "a calculated one from the Alexandria database"}, "values": {"r²SCAN_gap_without_the_coupling_eV": 0.94, "r²SCAN_gap_with_the_coupling_eV": 0.94, "valence_top_at": "zone-boundary point k = (0, 1, 0)", "conduction_bottom_at": "near k = (0, 0, 0.25)", "valence_spin_splitting_meV": 0, "valence_spin_splitting_coefficient_α_eV_Å": "under 0.05", "conduction_spin_splitting_meV": 0}, "ground_state": {"method": "r²SCAN", "program": "dft", "energy_above_hull_meV_per_atom": 18, "magnetic_order": "none"}, "notes_on_the_results": {"notes": ["Without the coupling, neither edge is a threefold level that lies clear of the other bands, so no split-off energy is given.", "Spins at the valence edge: the band's two branches lie within 1 meV of each other. Near the zone-boundary point k = (0, 1, 0) they have no splitting that is linear in k, or one with a coefficient under 0.05 eV Å.", "Spins at the conduction edge: the band's two branches lie within 1 meV of each other. The edge is a valley away from the k-points at which time reversal makes them meet, so it has no linear coefficient.", "The remaining notes are on the crystal's structure and ground state.", "At its size, the gap in r²SCAN is typically 20 to 40% too narrow, by our tests, and can be under half the real one."]}, "run_times": {"this_property": ["r²SCAN+SOC single point with band energies (20 atoms, 48 k-points, with a search for the band edges over many further k-points): 94 s on 16 vCPUs (AMD EPYC)."]}}